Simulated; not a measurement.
{"formula": "Mn7V5O16", "space_group": "P2_1/c", "property": "effective masses", "method": {"name": "r²SCAN+U without spin–orbit coupling or phonons, as the bare bands' conductivity masses, averaged over each edge's carriers at 300 K", "program": "The DFT code and BoltzTraP2 26.3.1"}, "notes": ["A carrier's mass is the harmonic mean over directions.", "The distance to the next band is the least at one k-point, among the states within 0.1 eV of the edge.", "The moments are held in their order, which a real crystal may have lost at 300 K. Another order, even of nearly the same energy, can halve or double a heavy mass.", "These masses can depend strongly on the U, and with the same U two codes differed by a quarter in one of our tests. Real carriers in such a crystal may hop as small polarons, which are left out.", "Coordinates of k are in the reciprocal axes of the conventional cell.", "The remaining notes are on the crystal's structure and ground state.", "The crystal's structure is within 0.1 Å of space group Pnnm.", "In our tests on oxides, the gap in r²SCAN with a U missed measured ones by 0.5 eV on average, and was about as often too wide as too narrow.", "r²SCAN+U can choose the wrong magnetic order, or give one to a crystal that really has none.", "With a U, an order of the d orbitals can distort a crystal far more than it really does."], "caution": "Some of these results are doubtful; see the notes after them.", "structure": {"cell": {"a": 5.964, "b": 11.833, "c": 10.667, "beta": 123.81}, "sites": [["Mn", "2a", 0, 0, 0], ["Mn", "4e", 0.0051, 0.2491, 0.0022], ["Mn", "4e", 0.3819, 0.6279, 0.8817], ["Mn", "4e", 0.3827, 0.1244, 0.8813], ["V", "2c", 0, 0, 0.5], ["V", "4e", 0.0091, 0.1246, 0.2544], ["V", "4e", 0.4935, 0.6243, 0.2454], ["O", "4e", 0.2022, 0.6223, 0.4841], ["O", "4e", 0.2091, 0.1315, 0.4843], ["O", "4e", 0.2278, 0.5082, 0.2302], ["O", "4e", 0.23, 0.6277, 0.0119], ["O", "4e", 0.2444, 0.1233, 0.0209], ["O", "4e", 0.2445, 0.7338, 0.248], ["O", "4e", 0.2545, 0.0122, 0.2516], ["O", "4e", 0.2537, 0.236, 0.2503]], "relaxed_in": "r²SCAN+U (U = 1.7 eV on Mn and 1 eV on V)", "starting_structure": "a calculated one from the Materials Project"}, "values": {"electron_mass_mₑ": 2.2, "electron_masses_by_direction_mₑ": {"along a": 1.1, "along b": 2.6, "normal to the ab plane": 11}, "electron_density_of_states_mass_mₑ": 2.3, "effective_density_of_conduction_states_at_300_K_per_cm3": 8.7e+19, "conduction_bottom_at": "zone-boundary point k = (0.5, 0, −0.5)", "distance_to_the_next_conduction_band_of_its_spin_eV": 0.12, "hole_mass_mₑ": 10, "hole_masses_by_direction_mₑ": {"at 3° from the normal to the ab plane": 6.3, "along b": 12, "at 3° from a": 18}, "hole_density_of_states_mass_mₑ": 8.0, "effective_density_of_valence_states_at_300_K_per_cm3": 5.7e+20, "valence_top_at": "zone-boundary point k = (0.5, 0.5, −0.5)", "distance_to_the_next_valence_band_of_its_spin_eV": 0.0}, "ground_state": {"method": "r²SCAN+U", "program": "dft", "energy_above_hull_meV_per_atom": 12, "magnetic_order": "antiferromagnetic"}, "notes_on_the_results": {"notes": ["The gap of these bands, 0.55 eV, is well under HSE06's, 1.73, but HSE06 can overstate the gaps of such compounds, so either may be the nearer.", "The real crystal may be a metal, without these band edges.", "The remaining notes are on the crystal's structure and ground state.", "The crystal's relaxation began in space group Pnnm with 56 atoms in the primitive cell, and didn't keep that symmetry.", "Against the structure on which the magnetic orders were first compared, the lowest one's relaxation shifts atoms by up to 0.08 Å."], "on_the_method": {"known_error": "We have no test on magnets or on bands as narrow as its holes', whose masses depend strongly on the functional and the U, and whose real carriers often hop as small polarons."}}, "run_times": {"this_property": ["r²SCAN+U single point with band energies, 8 runs (56 atoms, 80 k-points, spin-polarised): from 4.3 min (bands at 50 k-points) to 11 min (bands at 206 k-points) on 16 vCPUs, summing to 52 min.", "BoltzTraP2, band interpolation and Boltzmann transport (56 atoms, 26 bands, 502 irreducible k-points): 10 s on 4 vCPUs (AMD EPYC).", "Together these used 14 vCPU-hours."]}}